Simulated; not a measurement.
{"formula": "Y2Ti4Cu3N3", "space_group": "C2/c", "property": "plasma frequency and Fermi velocity", "method": {"name": "r²SCAN", "program": "The DFT code and BoltzTraP2 26.3.1", "known_error": "In our tests on 28 metals, its plasma frequencies missed the measured ones by 13% in the median and were mostly too high, most of all in the magnets Fe and FeSn, at 1.7 and 2.6 times the measured."}, "notes": ["BoltzTraP2 interpolated the bands from 1357 irreducible k-points. The sums over the Fermi surface are at 300 K, without spin–orbit coupling. The plasma frequency is Drude's, unscreened. All electrons are taken to have one mean free path λ, which isn't calculated. Correlations that make electrons heavier are left out."], "values": {"plasma_frequency_eV": 2.75, "rms_fermi_velocity_1e5_m_per_s": 2.42, "resistivity_times_mean_free_path_1e-16_ohm_m2": 17.3, "lowest_plasma_frequency_eV": 1.68, "highest_plasma_frequency_eV": 3.25, "resistivity_times_mean_free_path_along_best_axis_1e-16_ohm_m2": 12.7, "resistivity_times_mean_free_path_along_worst_axis_1e-16_ohm_m2": 39.2}, "structure": {"cell": {"a": 9.253, "b": 5.362, "c": 13.656, "beta": 103.15}, "sites": [["Y", "8f", 0.0415, 0.0818, 0.8796], ["Ti", "8f", 0.1098, 0.4093, 0.081], ["Ti", "8f", 0.2266, 0.4194, 0.4189], ["Cu", "4e", 0, 0.4245, 0.25], ["Cu", "8f", 0.2463, 0.1625, 0.2506], ["N", "4c", 0.25, 0.25, 0], ["N", "8f", 0.0867, 0.2603, 0.5]], "relaxed_in": "r²SCAN", "starting_structure": "a calculated one from the Open Quantum Materials Database"}, "ground_state": {"method": "r²SCAN", "program": "dft", "energy_above_hull_meV_per_atom": 71, "magnetic_order": "none"}, "notes_on_the_results": {"notes": ["The plasma frequency is 3.25 eV along a, 3.04 along b and 1.68 normal to the ab plane, with a root mean square of 2.75. On their own k-mesh, these sums have 0.68 states per eV and atom at the Fermi level.", "The resistivity times λ is 12.7 × 10⁻¹⁶ Ω m² along a, 14.5 along b and 39.2 normal to the ab plane, with a harmonic mean of 17.3."]}, "run_times": {"this_property": ["r²SCAN single point with band energies, 8 runs (24 atoms, 144 k-points): from 30 s (bands at 70 k-points) to 5.2 min (bands at 320 k-points) on 16 vCPUs (Intel Xeon), summing to 15 min.", "BoltzTraP2, band interpolation and Boltzmann transport, 4 runs (24 atoms): from 4 s (10 bands, 70 irreducible k-points) to 11 s (11 bands, 1,357 irreducible k-points) on 4 vCPUs (AMD EPYC), summing to 24 s.", "Together these used 4.0 vCPU-hours."]}}